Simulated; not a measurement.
{"formula": "CeNiIn4", "space_group": "Cmcm", "property": "magnetic moments under pressure", "method": {"name": "r²SCAN, from cells of slightly less and more volume with the shape and atoms relaxed, at 0 K", "program": "dft", "known_error": "In our tests of r²SCAN on three strongly magnetic metals, the net moment's fall with pressure was within 12% of the measured one in two of them, but three times too small in YFe₂, and in 29 crystals whose d ln m/d ln V was 1 or more, another meta-GGA found no magnetic order in half, and typically differed by a factor of two in the rest."}, "notes": ["The remaining notes are on the crystal's structure and ground state.", "r²SCAN leaves the 4f electron of trivalent Ce at the Fermi level, which can make an insulator a metal. A partly filled 4f shell has several states in r²SCAN, and a calculation can end in one that is up to 0.1 eV per atom above the lowest.", "r²SCAN can give a metal moments that are too large, or that the real one lacks, and can choose the wrong order."], "caution": "Some of these results are doubtful; see the notes after them.", "structure": {"cell": {"a": 4.469, "b": 16.917, "c": 7.18}, "sites": [["Ce", "4c", 0, 0.3842, 0.25], ["Ni", "4c", 0, 0.7253, 0.25], ["In", "4a", 0, 0, 0], ["In", "4c", 0, 0.5761, 0.25], ["In", "8f", 0, 0.1894, 0.0473]], "relaxed_in": "r²SCAN", "starting_structure": "a calculated one from the Materials Project"}, "values": {"log_moment_slope_with_log_volume": 0.48, "hydrostatic_bulk_modulus_GPa": 71.6}, "ground_state": {"method": "r²SCAN", "program": "dft", "energy_above_hull_meV_per_atom": 0, "magnetic_order": "antiferromagnetic", "kind_of_order_is_decided_in_this_method": false}, "notes_on_the_results": {"notes": ["With 2% less and more volume (steps of 0.02 in ln V), and the shape and atoms relaxed, in the same magnetic order, the pressure changes by +1.50 and −1.36 GPa, which is a bulk modulus of 71.6 GPa. Each 1% of volume changes a by 0.32%, b by 0.35% and c by 0.33%.", "The integral of the spin density's size, which is 0.21 μB per atom, changes by −0.96% when squeezed and by +0.97% when stretched, so d ln m/d ln V is 0.48.", "Its elastic constants didn't settle whether the structure is mechanically stable, and these results are for it with its symmetry kept.", "The remaining notes are on the crystal's structure and ground state.", "The magnetic order is undecided, since the lowest states are too close to rank with confidence."]}, "run_times": {"this_property": ["r²SCAN relaxation in a fixed cell, 8 runs (24 atoms, 160 k-points, spin-polarised): from 5.2 min (2 steps) to 9.1 min (4 steps) on 16 vCPUs (AMD EPYC), summing to 56 min."]}}